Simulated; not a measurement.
{"molecule": "Mo(C6H6)", "what": "How (benzene)molybdenum ionises, takes up an electron and breaks into ions, in the gas", "formula": "C6H6Mo", "ligands": {"C6H6": "benzene"}, "about": "Each species is calculated as one molecule in vacuum, in its lowest form found. Molecules are chosen to fill series, and some have never been made.", "series": ["The ions of M(C6H6), in the gas", "The ions of MoL (L neutral), in the gas", "The ions of Mo(C6H6)(CO)ₙ, in the gas", "Ions by the loss of C6H6 from M(C6H6), in the gas", "Ions by the loss of L from MoL (L neutral), in the gas", "Ions by the loss of C6H6 from Mo(C6H6)(CO)ₙ, in the gas"], "method": {"program": "PySCF 2.15.1, with density fitting. Our own code converges most of its orbitals, by direct minimisation, moves the atoms, and does some of its sums in a faster order.", "structures": "Relaxed in ωB97X-D3(BJ) and def2-TZVP (def2-SVP on C and H past 12 atoms), with core potentials beyond Kr, and with diffuse s and p functions for an anion. Differences of its forces gave the harmonic vibrations. Hirshfeld's charges and spins rest on spherical, spin-restricted Hartree–Fock atoms in their ground configurations, with fractional fillings.", "search": "A neutral's shapes, conformers and spins were searched with the learned potential OrbMol-v2, and then with DFT. Each ion was relaxed in its likely spins, first in def2-SVP, from the neutral's structure, from forms that the potential proposed and, with up to 8 atoms, from stretched and bent ones. It's the lowest form that any start reached, even if its bonds changed. Other isomers weren't searched for, and may lie lower.", "energies": "Differences of single points on those structures, with all electrons and scalar relativity (X2C), in x2c-TZVPPall with diffuse s, p and d functions (on H, x2c-TZVPall with a diffuse s). Each electronic state is the lowest found in ωB97X-D3(BJ), and the other methods start from it. Open shells are unrestricted, and so is a singlet where that was found to lower it. The main method is ωB97M-V, whose VV10 term is added after convergence, and B2GP-PLYP is a double hybrid. Each species has the spin that is lowest in ωB97M-V, unless all three other functionals put another lower. PBE0, and r²SCAN more so, tend to spread a hole or an extra electron too widely, which makes such ions too stable. An anion counts only if it holds its electron, in ωB97M-V and at its own structure, since the energy of one that doesn't depends on the basis.", "CCSD(T)": "On BHandHLYP's determinant of the same state, in x2c-QZVPPall with diffuse s to f functions (on H, x2c-TZVPPall with diffuse s and p). The empty orbitals are cut to the natural ones with fillings over about 10⁻⁴, and MP2 adds the rest. The valence is correlated, with the outer core of groups 1 to 12 and the filled d shell of groups 13 and 14. It isn't extrapolated to a complete basis.", "shared_terms": "Every method's value includes the same spin–orbit shift, from two-component X2C with Boettger's screening, in a split-valence basis, with 30% exact and 70% non-collinear Slater exchange, whose spin part is scaled where a transition metal's spin would otherwise change. In tests that scaling itself lowered a state by up to 0.14 eV (2% of an ionisation energy), and which states had it isn't recorded. The shift can also miss much of a degenerate level's lowering, which matters most in small radicals of heavy metals. Adiabatic values and thresholds are for 0 K, with the same unscaled zero-point energies. Vertical ones have none. An affinity is positive where the anion lies below the neutral.", "neutrals_whose_search_was_refined_in_PBE0-D3(BJ)_in_dft": ["Mo(C6H6)", "C6H6"]}, "checks_against_measurements": ["On 24 measured vertical ionisation energies of transition metals' compounds (d⁰ and d¹⁰ halides and oxides, metallocenes and two carbonyls), ωB97M-V is off by a mean of 0.22 eV (2.3%), which passes the limit of 5% that was set beforehand, as do its trends. It had no case like this one, so this counts as unchecked.", "On 23 measured adiabatic ionisation energies of transition metals' compounds (small oxides, carbonyls, Cp compounds and three monofluorides), ωB97M-V is off by a mean of 0.22 eV (2.9%), which passes the limit of 5% that was set beforehand, as do its trends. It had no case like this one, so this counts as unchecked.", "On 36 measured adiabatic electron affinities of transition metals' compounds (mostly oxides and carbonyls, with only two halides), ωB97M-V is off by a mean of 0.20 eV (9.8%), which passes the limit of 12% that was set beforehand, as do its trends. It had no case like this one, so this counts as unchecked.", "On 14 measured vertical detachment energies (two thirds of them of metal halides' closed-shell anions), ωB97M-V is off by a mean of 0.13 eV (2.7%), but that is too few to judge. It gave no value for 1 more. Its mean signed error is -2.0%, and its largest is 0.22 eV. Its differences between related molecules are 17% off, and 5 of the 5 that are clearly not zero have the right sign. The other methods' mean errors are PBE0-D3(BJ) 11.1% on 14, r²SCAN-D4 15.0% on 14, B2GP-PLYP-D3(BJ) 5.4% on 14, CCSD(T) 1.2% on 14.", "On 16 measured thresholds of dissociative ionisation (of halomethanes, three hydrides and three carbonyls), ωB97M-V is off by a mean of 0.25 eV (2.1%), which passes the limit of 3% that was set beforehand, as do its trends. It had no case like this one, so this counts as unchecked.", "Vertical affinities and the other thresholds have no check of their own."], "check_of_the_search": "120 of these molecules, of up to 25 atoms, were drawn at random and calculated again from other starts, with twice the search. Of 63 main-group ones, 59 kept their ionisation energies and adiabatic affinity within 0.05 eV (about 0.5% of an ionisation energy), and in 1 a value changed by over 0.2 eV or only one search found the ion. Of 57 with a transition metal, 54 kept their ionisation energies and adiabatic affinity within 0.05 eV (about 0.5% of an ionisation energy), and in none a value changed by over 0.2 eV or only one search found the ion.", "check_in_a_second_code": "Psi4 1.11 repeated ωB97M-V's single points for 56 small molecules drawn at random, from its own first guess and with no search for the electronic state. Of 99 adiabatic ionisation energies and affinities, 88 agree within 0.02 eV (about 0.2% of an ionisation energy, or 1% of an affinity), and 9 differ by over 0.1 eV. In 8 of those Psi4's total energies are the higher, as they would be if it stopped in a higher state. The median difference is 0.3 meV. ", "doubts": ["Some of these results are doubtful; see the notes after them."], "ionisation": {"vertical_ionisation_energy": {"eV": {"ωB97M-V": 5.89, "PBE0-D3(BJ)": 5.81, "r²SCAN-D4": 5.81, "B2GP-PLYP-D3(BJ)": 5.95, "CCSD(T)": 5.93}, "agreement": "They agree on its sign, and span 0.14 eV (2% of ωB97M-V's).", "of_which_eV": {"spin–orbit": 0.01}}, "adiabatic_ionisation_energy": {"eV": {"ωB97M-V": 5.89, "PBE0-D3(BJ)": 5.81, "r²SCAN-D4": 5.81, "B2GP-PLYP-D3(BJ)": 5.95, "CCSD(T)": 5.93}, "agreement": "They agree on its sign, and span 0.14 eV (2% of ωB97M-V's).", "of_which_eV": {"zero-point": 0.03, "spin–orbit": 0.01}}, "the_ion's_relaxation_from_the_neutral's_structure_in_ωB97M-V_eV": -0.03, "the_orbital_that_is_emptied_in_ωB97M-V": {"percent_on": {"Mo 4d": 92}, "rms_radius_Å": 1.4, "without_that_electron_it_is_a": "doublet"}}, "attachment": {"vertical_electron_affinity": {"eV": {"ωB97M-V": 0.29, "PBE0-D3(BJ)": 0.46, "r²SCAN-D4": 0.52, "B2GP-PLYP-D3(BJ)": 0.48, "CCSD(T)": 0.57}, "agreement": "They agree on its sign, and span 0.28 eV (97% of ωB97M-V's).", "of_which_eV": {"spin–orbit": 0.0}}, "adiabatic_electron_affinity": {"eV": {"ωB97M-V": 0.35, "PBE0-D3(BJ)": 0.51, "r²SCAN-D4": 0.59, "B2GP-PLYP-D3(BJ)": 0.56, "CCSD(T)": 0.65}, "agreement": "They agree on its sign, and span 0.30 eV (86% of ωB97M-V's).", "of_which_eV": {"zero-point": 0.04, "spin–orbit": 0.0}}, "anion's_vertical_detachment_energy": {"eV": {"ωB97M-V": 0.31, "PBE0-D3(BJ)": 0.49, "r²SCAN-D4": 0.56, "B2GP-PLYP-D3(BJ)": 0.52, "CCSD(T)": 0.6}, "agreement": "They agree on its sign, and span 0.29 eV (94% of ωB97M-V's).", "of_which_eV": {"spin–orbit": 0.0}}, "the_ion's_relaxation_from_the_neutral's_structure_in_ωB97M-V_eV": -0.03, "the_extra_electron's_orbital_in_the_relaxed_anion_in_ωB97M-V": {"percent_on": {"Mo 5s": 74, "beyond the free atoms' filled and partly filled shells": 23}, "rms_radius_Å": 3.1, "without_that_electron_it_is_a": "singlet"}}, "breaking": {"a_threshold_is": "The least energy that an electron has to bring, for two parts at rest in their lowest forms. An ion can appear later than that, since no barrier or rate of breaking is calculated, and attachment happens only at the molecule's resonances, which aren't calculated either. A negative threshold means that the step gives out energy. To break a bond into neutrals or an ion pair, an electron usually has to excite the molecule first, which can take several eV more than the energy given. Only the breaks that are listed were calculated, and another, such as one within a ligand or the loss of H2 or HX, may need less.", "breaks": [{"parts": [{"species": "Mo", "name": "molybdenum atom", "spins": {"Mo": "septet", "Mo⁺": "sextet", "Mo⁻": "sextet"}, "in_ωB97M-V_eV": {"adiabatic ionisation energy": 6.91, "adiabatic electron affinity": 0.62}}, {"species": "C6H6", "name": "benzene", "spins": {"C6H6": "singlet", "C6H6⁺": "doublet"}, "in_ωB97M-V_eV": {"adiabatic ionisation energy": 9.08}, "notes": ["No form of C6H6⁻ was found that holds its electron and lies less than 1 eV above C6H6, in ωB97X-D3(BJ) and without zero-point energy."]}], "thresholds": [{"bond dissociation energy at 0 K": "Mo(C6H6) → Mo + C6H6", "eV": {"ωB97M-V": 1.18, "PBE0-D3(BJ)": 0.94, "r²SCAN-D4": 0.69, "B2GP-PLYP-D3(BJ)": 1.55, "CCSD(T)": 1.31}, "agreement": "They agree on its sign, and span 0.86 eV (73% of ωB97M-V's).", "of_which_eV": {"zero-point": -0.02, "spin–orbit": 0.02}}, {"dissociative ionisation": "e⁻ + Mo(C6H6) → Mo⁺ + C6H6 + 2 e⁻", "eV": {"ωB97M-V": 8.09, "PBE0-D3(BJ)": 8.13, "r²SCAN-D4": 8.17, "B2GP-PLYP-D3(BJ)": 8.52, "CCSD(T)": 8.39}, "agreement": "They agree on its sign, and span 0.43 eV (5% of ωB97M-V's).", "of_which_eV": {"zero-point": -0.02, "spin–orbit": 0.02}, "dissociation_energy_of_Mo(C6H6)⁺_into_these_in_ωB97M-V_eV": 2.2}, {"dissociative ionisation": "e⁻ + Mo(C6H6) → Mo + C6H6⁺ + 2 e⁻", "eV": {"ωB97M-V": 10.26, "PBE0-D3(BJ)": 10.0, "r²SCAN-D4": 9.71, "B2GP-PLYP-D3(BJ)": 10.69, "CCSD(T)": 10.54}, "agreement": "They agree on its sign, and span 0.98 eV (10% of ωB97M-V's).", "of_which_eV": {"zero-point": -0.09, "spin–orbit": 0.02}, "dissociation_energy_of_Mo(C6H6)⁺_into_these_in_ωB97M-V_eV": 4.37}, {"dissociative attachment": "e⁻ + Mo(C6H6) → Mo⁻ + C6H6", "eV": {"ωB97M-V": 0.56, "PBE0-D3(BJ)": 0.59, "r²SCAN-D4": 0.37, "B2GP-PLYP-D3(BJ)": 0.99, "CCSD(T)": 0.61}, "agreement": "They agree on its sign, and span 0.62 eV (111% of ωB97M-V's).", "of_which_eV": {"zero-point": -0.02, "spin–orbit": 0.02}, "dissociation_energy_of_Mo(C6H6)⁻_into_these_in_ωB97M-V_eV": 0.91}, {"ion pair": "e⁻ + Mo(C6H6) → Mo⁻ + C6H6⁺ + e⁻", "eV": {"ωB97M-V": 9.64, "PBE0-D3(BJ)": 9.65, "r²SCAN-D4": 9.38, "B2GP-PLYP-D3(BJ)": 10.13, "CCSD(T)": 9.84}, "agreement": "They agree on its sign, and span 0.75 eV (8% of ωB97M-V's).", "of_which_eV": {"zero-point": -0.09, "spin–orbit": 0.02}}]}], "notes": ["In ωB97M-V the lowest dissociative ionisation here is e⁻ + Mo(C6H6) → Mo⁺ + C6H6 + 2 e⁻, at 8.09 eV. It's the lowest in the other methods too."]}, "structures": [{"species": "Mo(C6H6)", "spin": "singlet", "in_ωB97X-D3(BJ)": {"parts": [{"part": "Mo", "count": 1, "Hirshfeld_charge_e": 0.41}, {"part": "C6H6", "count": 1, "distances_Å": {"Mo–C": [2.156, 2.156, 2.156, 2.156, 2.156, 2.156]}, "Hirshfeld_charge_e": -0.41}], "zero_point_energy_eV": 2.776, "atoms_Å": "Mo 0.000 0.000 0.000; C 1.689 -1.156 -0.676; C 2.046 0.232 -0.638; C 1.226 1.202 -1.304; C 0.048 0.783 -2.008; C -0.309 -0.605 -2.046; C 0.512 -1.575 -1.380; H 2.286 -1.889 -0.126; H 2.915 0.557 -0.059; H 1.470 2.265 -1.232; H -0.604 1.528 -2.472; H -1.233 -0.918 -2.539; H 0.211 -2.627 -1.365"}}, {"species": "Mo(C6H6)⁺", "spin": "doublet", "⟨S²⟩_in_ωB97M-V": 0.76, "spins_relaxed": ["doublet", "quartet", "sextet"], "starts_relaxed": {"by the learned potential": 32, "by DFT": 5}, "in_ωB97X-D3(BJ)": {"parts": [{"part": "Mo", "count": 1, "Hirshfeld_charge_e": 0.78, "Hirshfeld_spin": 0.98}, {"part": "C6H6", "count": 1, "distances_Å": {"Mo–C": [2.161, 2.161, 2.161, 2.161, 2.161, 2.161]}, "Hirshfeld_charge_e": 0.22, "Hirshfeld_spin": 0.02}], "zero_point_energy_eV": 2.805, "atoms_Å": "Mo 0.000 0.000 0.000; C 1.528 1.075 -1.086; C 0.334 1.030 -1.870; C -0.305 -0.223 -2.127; C 0.250 -1.430 -1.601; C 1.444 -1.384 -0.817; C 2.083 -0.132 -0.559; H 1.969 2.039 -0.820; H -0.135 1.959 -2.202; H -1.261 -0.248 -2.655; H -0.283 -2.375 -1.727; H 1.821 -2.295 -0.346; H 2.947 -0.088 0.109"}}, {"species": "Mo(C6H6)⁻", "spin": "doublet", "⟨S²⟩_in_ωB97M-V": 0.75, "spins_relaxed": ["doublet", "quartet", "sextet"], "electronic_energies_of_other_low_spins_over_this_one_eV": {"quartet": {"ωB97M-V": 0.35, "PBE0-D3(BJ)": 0.28, "r²SCAN-D4": 0.19, "B2GP-PLYP-D3(BJ)": 0.49}}, "starts_relaxed": {"by the learned potential": 42, "by DFT": 6}, "in_ωB97X-D3(BJ)": {"parts": [{"part": "Mo", "count": 1, "Hirshfeld_charge_e": -0.19, "Hirshfeld_spin": 0.9}, {"part": "C6H6", "count": 1, "distances_Å": {"Mo–C": [2.173, 2.173, 2.173, 2.173, 2.173, 2.173]}, "Hirshfeld_charge_e": -0.8, "Hirshfeld_spin": 0.1}], "zero_point_energy_eV": 2.741, "atoms_Å": "Mo 0.000 0.000 0.000; C -0.994 -0.905 -1.708; C -1.280 -1.673 -0.533; C -0.209 -2.143 0.294; C 1.148 -1.845 -0.054; C 1.434 -1.076 -1.228; C 0.363 -0.606 -2.055; H -1.814 -0.485 -2.299; H -2.318 -1.839 -0.229; H -0.431 -2.669 1.228; H 1.961 -2.143 0.616; H 2.466 -0.788 -1.454; H 0.578 0.039 -2.913"}}], "notes_on_the_results": {"doubts": ["CCSD(T) is unsure, since its triples move it by 0.95 eV for e⁻ + Mo(C6H6) → Mo + C6H6⁺ + 2 e⁻ (and over 0.6 eV for 4 more thresholds)."]}, "run_times": ["ωB97X-D3(BJ) relaxations of a neutral species, with its vibrations, and its single points in four functionals and with spin–orbit coupling, and its ions at that structure, its Hartree–Fock orbitals and its dipole in small fields, in PySCF (13 atoms): 610 s on 8 vCPUs (AMD EPYC).", "CCSD(T) in a quadruple-zeta basis, in PySCF, 6 runs (13 atoms): 628 to 6,984 s each on 16 vCPUs (AMD EPYC, Intel Xeon).", "search over the ions' shapes, conformers and spins, with the learned potential OrbMol-v2, 2 runs (12 to 13 atoms): 37 to 59 s each on 4 vCPUs (AMD EPYC).", "ωB97X-D3(BJ) relaxations of a cation, with its vibrations, and its single points in four functionals and with spin–orbit coupling, in PySCF (13 atoms): 755 s on 8 vCPUs (AMD EPYC).", "ωB97X-D3(BJ) relaxations of an anion, with its vibrations, and its single points in four functionals and with spin–orbit coupling, in PySCF (13 atoms): 1,237 s on 8 vCPUs (AMD EPYC).", "ωB97X-D3(BJ) relaxations of a neutral species, with its vibrations, and its single points in four functionals and with spin–orbit coupling, and its ions at that structure, its Hartree–Fock orbitals and its dipole in small fields, in PySCF, 2 runs (1 to 12 atoms): 51 to 692 s each on 4 vCPUs (AMD EPYC).", "CCSD(T) in a quadruple-zeta basis, in PySCF, 3 runs (1 atoms): 22 to 31 s each on 4 vCPUs (AMD EPYC).", "ωB97X-D3(BJ) relaxations of a cation, with its vibrations, and its single points in four functionals and with spin–orbit coupling, in PySCF, 2 runs (1 to 12 atoms): 43 to 923 s each on 4 vCPUs (AMD EPYC).", "ωB97X-D3(BJ) relaxations of an anion, with its vibrations, and its single points in four functionals and with spin–orbit coupling, in PySCF (1 atoms): 40 s on 4 vCPUs (AMD EPYC).", "CCSD(T) in a quadruple-zeta basis, in PySCF, 3 runs (12 atoms): 142 to 633 s each on 8 vCPUs (AMD EPYC, Intel Xeon).", "ωB97X-D3(BJ) relaxations of an anion, in PySCF (12 atoms): 112 s on 4 vCPUs (AMD EPYC)."]}